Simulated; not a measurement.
{"fragment": "TaF5", "formula": "TaF5", "covered_by": "Ta*, 25 in the cell, or 17.9 a nm²", "face": "Al₃Ta(110)", "about": "Part of a network of reactions for the thermal atomic layer deposition of Al3Ta on itself. The slab was cut from the crystal at rev-vdW-DF2's lattice (a = 3.846, c = 8.550 Å), and is 8.1 Å thick, with its lowest 57% of atoms held and Al outermost. In rev-vdW-DF2 it had the lowest surface energy of 23 endings of 9 low-index faces that aren't polar, each in its smallest cell, at chemical potentials midway between those of the film's equilibria with its two neighbouring solids. In rev-vdW-DF2's tests of this slab with Cl, CO and an adatom, a finer k-mesh than the energies' moved an energy of adsorption by up to 0.01 eV (0.7%), a wider cell (where the site was the same) by 0.01 eV (0.6%), and more held layers by 0.04 eV (2.3%), where the percentages are of those energies' mean size.", "method": "Plane-wave PAW DFT in our DFT code. rev-vdW-DF2 made the structures and vibrations, from starts that learned potentials proposed, and r²SCAN+rVV10, optB88-vdW and RPBE are single points on those structures. optB88-vdW is close kin to rev-vdW-DF2, so their agreement shows little. RPBE has no dispersion, so it binds large fragments too weakly, to the slab and to each other. A star marks what is adsorbed. Energies are electronic, with no zero-point energy unless they say so. PET-MAD ran with D3 dispersion. The slab is Al66Ta18, with its lowest 48 atoms held, in a cell of 1.40 nm² by 27.5 Å, with a dipole correction. Its k-mesh is 2×2 shifted for structures and 3×3 for energies, which are extrapolated from a Gaussian smearing of 0.2 eV. Each energy had a search for lower electronic states. rev-vdW-DF2's also tested for a magnet, and the other methods have spin only where it found one. In a bond or a structure the slab's atoms are marked (s) and the layer's (l), and z is from the slab's highest atom under the layer alone. Atoms count as bonded within 1.22 times the sum of their covalent radii plus 0.1 Å, and hollows of different stacking aren't told apart. Wavenumbers are with the slab held still, so by the reduced mass the stretch of a bond to one of its atoms is too low, by up to about half where that atom is much the lighter. The layer is held still too, so the stretch of a heavy atom's bond to one of its light atoms can be several times too low. The layer serves as the surface. Its atoms stay near their places in the lowest arrangement found in which all touch the slab, and none of the slab's moves by over about 1.8 Å. Each energy is taken against that layer alone. Whatever the equation names is added to the whole layer. Whether such a layer would form, or last at a process's temperature, isn't tested here.", "the_layer_alone_in_rev-vdW-DF2": {"copies_by_their_bonds": {"Ta to 1 Al": 11, "Ta to 4 Al and 1 Ta": 6, "Ta to 5 Al": 6, "Ta to 2 Al": 2}, "contacts_of_bonding_length_between_copies": {"Ta–Ta": 77}, "it_rebuilds_the_face": "It moves atoms of the slab by up to about 1.1 Å."}, "known_errors": ["Against 9 binding energies of H, O and small molecules on Ru, Rh and Ir, derived from measurements, the mean absolute error was 0.33 eV (29% of the mean size) in rev-vdW-DF2, 0.49 (43%) in r²SCAN+rVV10, 0.33 (29%) in optB88-vdW and 0.29 (25%) in RPBE. In rev-vdW-DF2, all of them were too strong. RPBE's error is mostly that of NH₃ and two alkanes, which it binds too weakly or not at all. In rev-vdW-DF2, 7 differences between them of over 0.2 eV (0.61 on average) were 25% off, and 100% had the right sign. So rev-vdW-DF2 missed our pass mark (0.2 eV and 25%, with differences under 50% off and 85% right in sign). Trends between faces are barely tested. No measured case had a halogen, a precursor or a large ligand, or was on Mo or a compound.", "In all 26 whole reactions that were checked against tabulated enthalpies (of metal halides, carbonyls and RuO₄), all four methods put the way from the gaseous precursor to the film too far uphill, by a mean 1.6 to 1.9 eV a molecule (47% to 57% of the mean size). Their spread doesn't show this error, and how it's shared among the steps is unknown.", "That check is of clean faces. Among spectators only two values were checked, water's binding among O on Ru and CO's barrier to burning among O on Rh (with 0.44 of a layer, against the measured 0.5), and the mean absolute error was 0.18 eV (20% of the mean size) in rev-vdW-DF2, 0.33 (37%) in r²SCAN+rVV10, 0.18 (21%) in optB88-vdW and 0.27 (30%) in RPBE. These are too few for a pass.", "A lower arrangement may exist. A fragment that is no step's reactant has seldom had such a start.", "Of 161 random states and tops on covered faces, a search twice as long from another seed found one lower by over 0.1 eV for 29 (18%), by 1.12 eV at most, and only a higher one for 25. It found one for 1 of the 2 that had none.", "In 14 random cases with no spin in the narrower cells, VASP's r²SCAN+rVV10 gave the saddles' heights over their two ends within 0.008 eV of this program's on average (1.0% of their mean size), and 0.04 eV at worst."], "search": "The learned potential PET-MAD relaxed 112 starts, and then 96 changes to the lowest. The starts brought the free molecule down onto the layer, and as that could bond its centre to the surface, 72 more were docked. Another learned potential relaxed the lowest again, with more starts. DFT relaxed 4 of the proposed structures.", "reaction": "TaF5(g) → TaF5*", "its_energy_eV": {"covered": {"rev-vdW-DF2": -4.47, "r²SCAN+rVV10": -5.45, "optB88-vdW": -4.55, "RPBE": -2.93, "range": "2.52 eV, 58% of their mean size (0.98 eV without RPBE)", "signs": "agree"}, "clean": {"rev-vdW-DF2": -2.21, "r²SCAN+rVV10": -2.57, "optB88-vdW": -2.34, "RPBE": -0.88}}, "rise_from_the_clean_face_eV": {"rev-vdW-DF2": -2.26, "r²SCAN+rVV10": -2.88, "optB88-vdW": -2.21, "RPBE": -2.05, "range": "0.83 eV, 35% of their mean size (0.67 eV without RPBE)", "signs": "agree"}, "in_rev-vdW-DF2": {"bonded": "Ta to 6 Ta; F to 1 Ta (×5)", "bonded_on_the_clean_face": "Ta to 4 Al and 1 Ta; F to 1 Al (×4)", "bonds_to_the_slab_Å": {"Ta1–Ta(l)": [2.88, 2.98, 2.99, 3.23, 3.23, 3.55], "F2–Ta(l)": [2.08], "F3–Ta(l)": [2.1], "F4–Ta(l)": [2.15], "F5–Ta(l)": [2.07], "F6–Ta(l)": [2.09]}, "own_bonds_Å": {"Ta1–F2": 2.14, "Ta1–F3": 2.1, "Ta1–F4": 2.17, "Ta1–F5": 2.12, "Ta1–F6": 2.09}, "bader_charge_e": -2.06, "bader_charges_e": {"Ta1": 1.57, "F2": -0.72, "F3": -0.72, "F4": -0.75, "F5": -0.72, "F6": -0.72}, "work_function_eV": {"the_layer_alone": 4.11, "with_it": 4.22}, "wavenumbers_cm-1": "68 86 119 132 176 201 228 253 299 321 337 343 359 371 401 415 423 431", "structure_Å": "Ta1 0.00 0.00 3.49; F2 1.59 1.37 3.89; F3 1.74 -1.09 3.87; F4 -2.04 -0.15 4.21; F5 -0.78 1.92 3.90; F6 -0.46 -2.02 3.78; Ta(l) 1.91 2.12 1.98; Ta(l) -3.36 -0.79 2.64; Ta(l) -0.83 2.37 1.88; Ta(l) -1.18 -2.19 1.83; Ta(l) 0.54 -0.01 0.66; Ta(l) 2.16 -1.84 1.96"}, "doubts": ["Some of these results are doubtful; see the notes after them."], "notes_on_the_results": {"doubts": ["In rev-vdW-DF2 1 of 4 starts of TaF5* didn't stay as they were. The lowest of those became TaF4* + F*, 0.38 eV below the given state, which may be short-lived.", "On PET-MAD 34 of 112 starts of TaF5* broke up, so it may split as it lands. Its state is only the lowest that stayed whole."]}, "run_times": ["a search for a fragment's layers with the learned potential PET-MAD (114 atoms): 4,065 s on 16 vCPUs (AMD EPYC).", "anneals by molecular dynamics, and relaxations with a learned potential, and not DFT (109 atoms): 120 s on one shared H100.", "relaxations with a learned potential, and not DFT, 2 runs (109 to 115 atoms): 1 to 12 s each on one shared H100.", "rev-vdW-DF2 relaxation of a slab in our DFT code, 6 runs (109 to 115 atoms): 163 to 1,050 s each on 16 vCPUs (AMD EPYC, Intel Xeon).", "rev-vdW-DF2 single point on a slab in our DFT code, with a search for lower electronic states, 4 runs (109 to 115 atoms): 120 to 1,018 s each on 16 vCPUs (AMD EPYC, Intel Xeon).", "a search for a fragment's poses with the learned potential PET-MAD (115 atoms): 1,623 s on 16 vCPUs (Intel Xeon).", "r²SCAN+rVV10 single point on a slab in our DFT code, with a search for lower electronic states, 2 runs (109 to 115 atoms): 322 to 425 s each on 16 vCPUs (AMD EPYC).", "optB88-vdW single point on a slab in our DFT code, with a search for lower electronic states, 2 runs (109 to 115 atoms): 207 to 274 s each on 16 vCPUs (Intel Xeon).", "RPBE single point on a slab in our DFT code, with a search for lower electronic states, 2 runs (109 to 115 atoms): 101 to 157 s each on 16 vCPUs (AMD EPYC, Intel Xeon).", "rev-vdW-DF2 force constants of an adsorbate by finite differences in our DFT code (115 atoms): 938 s on 16 vCPUs (AMD EPYC)."]}